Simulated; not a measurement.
{"formula": "Sr2SnGeN", "space_group": "P2_1/m", "property": "relaxed structure and formation energy", "method": {"name": "r²SCAN+rVV10", "program": "dft"}, "notes": ["A learned potential took the relaxation's first steps, and DFT finished it. No distortion of lower symmetry was looked for, except any that an order of spins or orbitals brings, so the crystal may be unstable against one.", "The values with spin–orbit coupling rest on a further run, with no atom moved. All the others leave it out.", "The hull is built from a list of measured and predicted phases of these elements, in the same method. Most of those were relaxed by a learned potential and then loosely by DFT, which in a few left the potential's cell as it was.", "The states at the Fermi level are averaged over about 0.1 eV.", "A label such as Sr1 counts that element's sites, in the structure's order.", "Our list of phases has no other structure of this formula, so none was compared."], "values": {"formation_energy_eV_per_atom": -0.748, "energy_above_hull_meV_per_atom": 55, "cohesive_energy_eV_per_atom": 3.99, "band_gap_eV": 0.0, "states_at_fermi_level_per_eV_per_atom": 0.24, "unenhanced_sommerfeld_coefficient_mJ_per_K2_per_mol_of_atoms": 0.56, "density_g_per_cm3": 5.04, "volume_Å3_per_atom": 25.06, "magnetic_order": "none", "formation_energy_with_spin_orbit_eV_per_atom": -0.749, "band_gap_with_spin_orbit_eV": 0.0, "states_at_fermi_level_with_spin_orbit_per_eV_per_atom": 0.24, "dimensions_of_bonding": 3, "is_polar": false, "nearest_neighbours_Å": {"Ge–N": 1.87, "Sr–N": 2.49, "Sn–Ge": 2.65}, "neighbours": {"Sr1": "3 N (1 at 2.49 and 2 at 2.83 Å), 3 Ge (2 at 3.16 and 1 at 3.26 Å) and 2 Sn at 3.62 Å [1 more Sn at 3.90 Å]", "Sr2": "2 N at 2.72 Å (100° apart), 2 Ge at 3.28 Å and 4 Sn (1 at 3.42, 2 at 3.48 and 1 at 3.51 Å)", "Sn": "2 Ge at 2.65 Å (103° apart) and 6 Sr at 3.42 to 3.62 Å [1 more Sr at 3.90 Å]", "Ge": "1 N at 1.87 Å, 2 Sn at 2.65 Å and 5 Sr (2 at 3.16, 1 at 3.26 and 2 at 3.28 Å)", "N": "1 Ge at 1.87 Å and 5 Sr (1 at 2.49, 2 at 2.72 and 2 at 2.83 Å) [NGeSr₅ octahedron, uneven bonds, angles 82 to 100°]"}, "shortest_distances_of_other_pairs_Å": {"Sr–Sr": 3.65}, "lowest_mixture_of_other_formulas": [{"formula": "SrSn", "space_group": "Cmcm", "share_of_atoms": 0.4, "formation_energy_eV_per_atom": -0.819, "structure_is_from": "the Materials Project"}, {"formula": "SrGeN2", "space_group": "C2/c", "share_of_atoms": 0.333, "formation_energy_eV_per_atom": -0.812, "structure_is_from": "Alexandria"}, {"formula": "Sr6Ge5N2", "space_group": "Pmmn", "share_of_atoms": 0.217, "formation_energy_eV_per_atom": -0.81, "structure_is_from": "the Materials Project"}, {"formula": "SrGe2", "space_group": "P-3m1", "share_of_atoms": 0.05, "formation_energy_eV_per_atom": -0.594, "structure_is_from": "the Materials Project"}], "energy_above_that_mixture_meV_per_atom": 55}, "structure": {"cell": {"a": 6.903, "b": 4.157, "c": 9.313, "beta": 110.3}, "sites": [["Sr", "2e", 0.2033, 0.25, 0.4653], ["Sr", "2e", 0.2184, 0.25, 0.861], ["Sn", "2e", 0.7082, 0.25, 0.8243], ["Ge", "2e", 0.5356, 0.25, 0.2883], ["N", "2e", 0.8213, 0.25, 0.3351]], "relaxed_in": "r²SCAN+rVV10", "before_relaxation": {"source": "a calculated one from the Alexandria database", "space_group": "P2_1/m", "cell": {"a": 6.975, "b": 4.22, "c": 9.418, "beta": 110.58}, "sites": [["Sr", "2e", 0.2021, 0.25, 0.4632], ["Sr", "2e", 0.2207, 0.25, 0.8603], ["Sn", "2e", 0.7101, 0.25, 0.8243], ["Ge", "2e", 0.5371, 0.25, 0.2908], ["N", "2e", 0.822, 0.25, 0.3337]]}}, "notes_on_the_results": {"notes": ["Through its 3 N, Sr1 shares edges with 3 Sr, and corners with 6 Sr (Sr–N–Sr 94 to 171°). Through its 2 N, Sr2 shares an edge with 1 Sr, and corners with 6 Sr (Sr–N–Sr 100 to 171°). That count leaves out Sn and Ge.", "The formation energy is relative to fcc Sr (ferromagnetic in r²SCAN+rVV10, unlike the real metal; the moments lower that metal by about 8 meV per Sr atom), grey Sn, diamond Ge and N₂ molecules.", "No moments survive from a start with parallel spins.", "Its electrons could fill whole bands, but these overlap the next by at least 1.62 eV."], "on_the_method": {"known_error": "On compounds with a large volume per atom in our tests, it missed measured formation enthalpies by 0.06 eV per atom and volumes by 1.7% on average. Its competing phases and elements may have used any of our builds. Put on one zero, their energies agreed within 0.13 meV per atom in nine of ten, but about one magnetic run in fifty ended in another state."}}, "run_times": {"relaxation_and_ground_state": ["The learned potential PET-MAD, first guess at the structure, which DFT may not use (10 atoms): 12 s on 4 vCPUs (AMD EPYC).", "r²SCAN+rVV10 single point, 2 runs (10 atoms): 14 s (36 k-points, spin-polarised) and 14 s (140 k-points, light settings) on 4 vCPUs (AMD EPYC).", "r²SCAN+rVV10 single point, 2 runs (10 atoms): 11 s (140 k-points, spin-polarised, light settings) and 14 s (360 k-points) on 16 vCPUs (AMD EPYC).", "r²SCAN+rVV10 relaxation (10 atoms, 144 k-points, 6 steps): 16 s on 16 vCPUs (AMD EPYC).", "r²SCAN+rVV10 single point with band energies (10 atoms, 192 k-points, bands at 270 k-points): 20 s on 16 vCPUs (AMD EPYC).", "r²SCAN+rVV10 single point with density of states (10 atoms, 80 k-points, 640-point k-mesh for the density of states): 11 s on 16 vCPUs (AMD EPYC).", "r²SCAN+rVV10+SOC single point with density of states (10 atoms, 80 k-points, 640-point k-mesh for the density of states): 46 s on 16 vCPUs (AMD EPYC).", "Together these used 34 vCPU-minutes."]}}